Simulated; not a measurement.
{"material": "amorphous SiO₂/largely crystalline HfO₂ with an oxide layer of 50% Li and 50% U", "family": "dipole layers between amorphous silica and largely crystalline hafnia", "design": {"dopant": "Li", "codopant": "U", "share": 50}, "added_cations_1e14_per_cm2": {"Li": 3.63, "U": 3.63}, "method": "Learned potentials made this structure. NEP89 quenched the two films, and PET-MAD relaxed them, and then, with every mass set to 25 u, melted the middle of the stack at 5000 K, held it at 3200 K for 4.5 ps, cooled it to 1400 K in 9 ps and then to 100 K, and relaxed it. r²SCAN at 500 eV (PAW, Γ point, dipole correction) then relaxed it for up to 12 steps, towards 0.12 eV/Å. Atoms tagged 0 stayed where the potentials put them, and those tagged 2 moved as one body. The undoped stacks' and crystalline oxides' values were calculated beforehand in the DFT code, with the same PAW files. A threshold shift is the vacuum step of a blank, which is the same stack with a layer of HfO₂, less this stack's.", "check_against_measurements": "This method missed its check: for six elements, differences between mean shifts were 0.32 V off, where 0.25 was allowed and predicting no change gives 0.44. That supports a large change's direction, and not its size. The other quantities are unchecked. No measured shift was compared for Li. No measured shift was compared for U.", "limits": "There is no silicon channel, gate metal or fixed charge, and the layer was put at the interface by hand. The potentials have no explicit long-range electrostatics. PET-MAD's energies favour large dipoles more than r²SCAN's do, so it probably exaggerates differences between layers. The slab's free faces can set its gap. The melt's height is fixed by an assumed volume for each oxide, which the added thickness mostly repeats.", "note": "This is one small glass. Its step scatters from glass to glass by 0.6 to 1.2 V, depending on the layer, so only the mean of many is a prediction. A state's shares are as the DFT code divides it among the atoms, and another division would give other shares.", "zero_of_the_shifts": "The blank only adds HfO₂ to HfO₂, which should shift nothing, yet its vacuum step lies 0.26 ± 0.05 V from that of the stack with no layer, for an unknown cause. So the zero of these shifts is unsure by about that much, and those from the blank were mostly more negative than the measured ones.", "threshold_shift_of_all_cells_V": {"mean": -0.603, "standard_error": 0.077, "cells": 122, "mean_from_the_stack_with_no_layer": -0.338}, "r2SCAN": {"vacuum_step_hafnia_less_silica_eV": 0.482, "slab_gap_eV": 1.072, "highest_filled_state_shares": {"Si": 0.0, "O": 0.95, "Hf": 0.05, "Li": 0.0, "U": 0.0}, "lowest_empty_state_shares": {"Si": 0.0, "O": 0.09, "Hf": 0.0, "Li": 0.0, "U": 0.9}, "threshold_shift_V": -2.109, "largest_force_left_eV_per_angstrom": 0.074, "dopants": {"Li": {"effective_coordination_number": 3.54, "oxygen_bond_angstrom": 1.991, "share_of_its_oxygens_on_Si": 0.54, "share_of_its_oxygens_on_Hf": 0.38}, "U": {"effective_coordination_number": 4.49, "oxygen_bond_angstrom": 2.028, "share_of_its_oxygens_on_Si": 0.25, "share_of_its_oxygens_on_Hf": 0.65}}, "Si_O_Si_bridges": 42, "oxygens_on_one_Si": 12, "O_O_bonds": 0}, "structure_from_the_learned_potentials": {"cell_angstrom": [10.5, 10.5, 29.0], "elements": "Si Si O O Si O O Si O Si Si Si O O O O Si Si O O O O Si O O O O O Si O Si O O O O O Si O Si O Si O O O O O O O O O Si O Si Si Si Si O Si O O O O O Si Si O O O O O O Si O O O O O O Hf O O O O O Hf O O Hf O Hf O O Hf O O O Hf Hf O Hf Hf O O Hf O O O O Hf Hf O Hf Hf Hf O O O O Hf O O O O O O O Hf O Hf Hf O O Hf O O O O Hf Hf Hf O Hf O O Li U O O U U O O O O O U O O Li O O O O Li O Li", "tags": "1001111011100101110100101010010110101001110001111110100011100001001110101122122121122222211111211212222112122221212111122211111121222121212111221111111111111111111111", "positions_angstrom": [[6.255, 2.879, 11.584], [10.06, 7.42, 6.294], [2.42, 7.739, 7.433], [3.36, 8.039, 9.799], [3.458, 1.752, 11.549], [0.688, 3.502, 9.435], [6.65, 5.699, 9.993], [6.4, 3.985, 6.841], [5.375, 9.419, 10.17], [5.085, 5.383, 16.188], [7.482, 0.512, 12.456], [7.18, 6.887, 5.988], [9.618, 8.591, 7.346], [4.92, 2.171, 10.97], [2.889, 2.609, 8.357], [0.493, 10.109, 10.326], [1.101, 2.819, 12.656], [7.709, 4.546, 9.592], [6.654, 5.325, 5.898], [10.433, 3.762, 11.95], [2.307, 5.9, 5.637], [6.117, 7.909, 5.258], [5.327, 5.384, 10.857], [0.992, 3.598, 6.831], [4.186, 4.676, 9.893], [8.722, 7.001, 5.428], [1.004, 5.879, 10.829], [6.251, 1.048, 8.405], [8.091, 9.01, 7.711], [5.692, 4.352, 12.06], [3.432, 8.661, 8.283], [0.734, 1.251, 12.446], [2.69, 0.874, 10.431], [0.709, 1.144, 8.278], [7.345, 3.212, 10.435], [4.889, 4.062, 7.41], [0.139, 4.596, 10.525], [2.571, 5.163, 8.111], [4.986, 8.916, 5.882], [0.81, 9.078, 12.654], [1.651, 0.262, 9.349], [1.394, 4.118, 16.831], [0.806, 8.001, 5.39], [0.138, 6.085, 7.055], [6.625, 2.439, 6.26], [6.148, 6.499, 15.677], [7.059, 0.705, 10.905], [7.01, 2.116, 12.852], [1.268, 3.242, 14.171], [9.181, 5.027, 9.946], [1.146, 8.733, 14.266], [2.778, 10.134, 8.276], [0.114, 10.358, 11.931], [1.266, 2.675, 8.166], [3.678, 4.028, 8.477], [6.469, 0.862, 6.78], [4.881, 6.822, 11.371], [4.47, 8.346, 11.014], [10.202, 5.243, 15.355], [7.447, 4.266, 8.04], [7.717, 10.283, 6.724], [4.834, 8.659, 7.489], [3.55, 8.438, 5.196], [6.534, 10.432, 9.623], [1.484, 5.181, 6.886], [7.299, 7.582, 7.474], [2.51, 3.039, 11.844], [7.78, 9.483, 9.197], [9.022, 0.002, 12.35], [5.354, 0.035, 5.855], [4.056, 8.872, 12.46], [2.321, 7.546, 5.818], [1.474, 7.132, 14.28], [7.481, 1.039, 15.811], [3.64, 4.332, 23.753], [6.085, 7.826, 23.801], [8.071, 0.859, 20.098], [6.405, 6.074, 21.989], [7.522, 0.826, 22.269], [10.291, 9.028, 15.036], [3.684, 6.071, 21.792], [3.609, 5.553, 15.581], [4.337, 0.436, 18.186], [8.939, 9.574, 21.792], [7.522, 4.325, 22.275], [8.893, 7.827, 23.75], [3.639, 0.827, 23.744], [2.273, 7.823, 22.27], [6.08, 0.822, 23.794], [1.318, 0.784, 18.368], [6.527, 2.06, 18.267], [2.449, 0.676, 20.178], [8.625, 9.462, 19.627], [5.075, 5.889, 17.778], [8.886, 0.828, 23.745], [2.276, 9.439, 18.194], [1.705, 5.947, 15.989], [10.187, 6.074, 23.378], [0.029, 2.357, 19.081], [2.274, 4.326, 22.275], [4.938, 9.572, 23.372], [6.404, 2.576, 21.986], [1.159, 9.575, 21.991], [0.14, 2.9, 15.815], [9.978, 7.804, 19.808], [6.084, 4.321, 23.804], [9.186, 2.512, 14.452], [8.932, 2.58, 21.792], [4.936, 6.073, 23.38], [2.27, 0.826, 22.273], [3.683, 2.582, 21.794], [8.672, 6.162, 19.606], [7.525, 7.824, 22.274], [1.232, 3.993, 18.819], [1.154, 6.074, 21.983], [5.139, 0.686, 20.44], [6.503, 10.107, 13.334], [4.854, 4.16, 19.662], [8.394, 2.603, 19.084], [8.891, 4.332, 23.75], [3.686, 9.572, 21.788], [1.153, 2.575, 21.983], [8.865, 3.09, 17.072], [7.514, 7.803, 20.193], [10.32, 5.308, 19.024], [7.823, 4.29, 20.01], [1.032, 7.908, 18.604], [7.905, 8.414, 15.78], [10.186, 9.574, 23.38], [3.831, 6.133, 19.48], [0.835, 7.822, 23.8], [0.829, 0.826, 23.802], [4.935, 2.575, 23.379], [2.37, 6.262, 18.064], [0.834, 4.322, 23.8], [7.178, 9.518, 18.109], [3.642, 7.825, 23.743], [3.771, 9.56, 19.658], [10.184, 2.575, 23.377], [6.277, 7.662, 17.378], [0.379, 7.267, 16.848], [5.996, 0.352, 17.125], [6.409, 9.573, 21.981], [8.932, 6.076, 21.792], [9.403, 4.654, 13.534], [4.479, 10.005, 14.228], [7.731, 4.673, 14.631], [4.893, 0.991, 15.389], [4.525, 2.276, 19.605], [9.003, 6.92, 15.417], [2.528, 7.789, 20.154], [2.442, 4.633, 20.208], [10.266, 9.972, 18.56], [2.512, 9.532, 14.726], [2.754, 2.526, 18.475], [7.409, 2.959, 15.304], [4.907, 7.965, 19.078], [9.193, 6.767, 13.508], [9.03, 10.097, 15.752], [5.302, 9.099, 16.171], [5.646, 3.847, 16.049], [0.854, 1.244, 16.504], [3.759, 0.964, 12.912], [0.535, 6.916, 12.414], [8.049, 6.648, 17.713], [2.43, 6.276, 9.824]]}, "structure_after_r2SCAN": {"cell_angstrom": [10.5, 10.5, 29.0], "elements": "Si Si O O Si O O Si O Si Si Si O O O O Si Si O O O O Si O O O O O Si O Si O O O O O Si O Si O Si O O O O O O O O O Si O Si Si Si Si O Si O O O O O Si Si O O O O O O Si O O O O O O Hf O O O O O Hf O O Hf O Hf O O Hf O O O Hf Hf O Hf Hf O O Hf O O O O Hf Hf O Hf Hf Hf O O O O Hf O O O O O O O Hf O Hf Hf O O Hf O O O O Hf Hf Hf O Hf O O Li U O O U U O O O O O U O O Li O O O O Li O Li", "tags": "1001111011100101110100101010010110101001110001111110100011100001001110101122122121122222211111211212222112122221212111122211111121222121212111221111111111111111111111", "positions_angstrom": [[6.251, 2.883, 11.556], [10.06, 7.42, 6.294], [2.42, 7.739, 7.433], [3.377, 8.031, 9.786], [3.463, 1.769, 11.506], [0.67, 3.517, 9.409], [6.643, 5.713, 9.983], [6.4, 3.985, 6.841], [5.385, 9.428, 10.164], [5.103, 5.432, 16.001], [7.488, 0.522, 12.425], [7.18, 6.887, 5.988], [9.618, 8.591, 7.346], [4.928, 2.172, 10.918], [2.889, 2.609, 8.357], [0.468, 10.117, 10.279], [1.126, 2.87, 12.564], [7.71, 4.57, 9.587], [6.654, 5.325, 5.898], [10.463, 3.838, 11.897], [2.307, 5.9, 5.637], [6.117, 7.909, 5.258], [5.327, 5.402, 10.858], [0.992, 3.598, 6.831], [4.184, 4.705, 9.882], [8.722, 7.001, 5.428], [1.018, 5.935, 10.733], [6.251, 1.048, 8.405], [8.091, 9.01, 7.711], [5.681, 4.348, 12.042], [3.432, 8.661, 8.283], [0.717, 1.317, 12.335], [2.703, 0.848, 10.418], [0.709, 1.144, 8.278], [7.363, 3.239, 10.436], [4.889, 4.062, 7.41], [0.144, 4.652, 10.468], [2.571, 5.163, 8.111], [4.986, 8.916, 5.882], [0.854, 9.153, 12.588], [1.65, 0.26, 9.34], [1.448, 4.133, 16.684], [0.806, 8.001, 5.39], [0.138, 6.085, 7.055], [6.625, 2.439, 6.26], [6.135, 6.576, 15.489], [7.084, 0.738, 10.87], [6.998, 2.116, 12.825], [1.356, 3.257, 14.075], [9.179, 5.074, 9.906], [1.177, 8.783, 14.185], [2.778, 10.134, 8.276], [0.109, 10.403, 11.879], [1.266, 2.675, 8.166], [3.678, 4.028, 8.477], [6.469, 0.862, 6.78], [4.892, 6.844, 11.379], [4.468, 8.363, 11.008], [10.279, 5.296, 15.186], [7.447, 4.266, 8.04], [7.717, 10.283, 6.724], [4.834, 8.659, 7.489], [3.55, 8.438, 5.196], [6.542, 10.436, 9.619], [1.484, 5.181, 6.886], [7.299, 7.582, 7.474], [2.521, 3.072, 11.726], [7.786, 9.483, 9.195], [9.028, 0.023, 12.322], [5.354, 0.035, 5.855], [3.991, 8.936, 12.408], [2.321, 7.546, 5.818], [1.519, 7.194, 14.161], [7.579, 1.084, 15.686], [3.68, 4.35, 23.554], [6.125, 7.844, 23.602], [8.123, 0.866, 19.894], [6.445, 6.092, 21.79], [7.562, 0.844, 22.07], [10.29, 9.053, 14.923], [3.724, 6.089, 21.594], [3.635, 5.581, 15.379], [4.394, 0.487, 18.007], [8.979, 9.592, 21.593], [7.562, 4.343, 22.076], [8.933, 7.844, 23.551], [3.679, 0.845, 23.545], [2.314, 7.841, 22.072], [6.12, 0.84, 23.595], [1.368, 0.774, 18.158], [6.577, 2.116, 18.124], [2.496, 0.706, 19.965], [8.689, 9.466, 19.461], [5.106, 5.919, 17.591], [8.927, 0.846, 23.546], [2.354, 9.466, 17.987], [1.746, 5.962, 15.853], [10.227, 6.092, 23.179], [0.075, 2.344, 18.896], [2.314, 4.343, 22.076], [4.978, 9.59, 23.173], [6.444, 2.594, 21.788], [1.199, 9.593, 21.792], [0.186, 2.937, 15.685], [10.032, 7.798, 19.628], [6.124, 4.339, 23.605], [9.227, 2.658, 14.286], [8.972, 2.597, 21.594], [4.976, 6.09, 23.181], [2.31, 0.844, 22.074], [3.723, 2.6, 21.595], [8.721, 6.167, 19.429], [7.565, 7.842, 22.075], [1.267, 3.986, 18.661], [1.194, 6.091, 21.785], [5.17, 0.721, 20.259], [6.495, 10.084, 13.247], [4.919, 4.198, 19.487], [8.468, 2.632, 18.969], [8.931, 4.35, 23.551], [3.726, 9.59, 21.589], [1.193, 2.592, 21.784], [8.901, 3.16, 16.917], [7.562, 7.82, 19.974], [10.345, 5.286, 18.817], [7.855, 4.315, 19.838], [1.091, 7.951, 18.438], [7.924, 8.448, 15.651], [10.226, 9.591, 23.181], [3.877, 6.152, 19.298], [0.875, 7.84, 23.601], [0.87, 0.844, 23.603], [4.976, 2.592, 23.18], [2.412, 6.306, 17.875], [0.874, 4.34, 23.602], [7.233, 9.551, 17.924], [3.683, 7.843, 23.544], [3.838, 9.587, 19.478], [10.224, 2.593, 23.178], [6.335, 7.687, 17.211], [0.398, 7.298, 16.689], [6.097, 0.436, 17.01], [6.45, 9.591, 21.782], [8.973, 6.094, 21.593], [9.428, 4.697, 13.443], [4.491, 10.053, 14.186], [7.749, 4.737, 14.513], [4.99, 1.077, 15.256], [4.524, 2.316, 19.436], [9.08, 6.99, 15.285], [2.586, 7.819, 19.955], [2.503, 4.639, 20.002], [10.336, 9.95, 18.379], [2.514, 9.59, 14.696], [2.79, 2.531, 18.261], [7.458, 3.031, 15.201], [4.961, 8.002, 18.879], [9.247, 6.813, 13.374], [9.054, 10.141, 15.699], [5.311, 9.175, 15.979], [5.665, 3.896, 15.889], [0.812, 1.234, 16.312], [3.749, 1.035, 12.903], [0.547, 6.984, 12.323], [8.076, 6.649, 17.52], [2.498, 6.262, 9.816]]}, "run_times": ["melt and quench of 2 cells with the learned potential PET-MAD, 64 runs (166 atoms): 2,204 to 5,526 s each on 4 vCPUs (AMD EPYC, Intel Xeon).", "r²SCAN relaxation, 127 runs (166 atoms): 460 to 5,782 s each on 16 vCPUs (AMD EPYC, Intel Xeon).", "HSE06 single point, 4 runs (166 atoms): 668 to 1,312 s each on 16 vCPUs (AMD EPYC, Intel Xeon)."]}